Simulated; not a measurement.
{"formula": "Ca2Ge7O16", "space_group": "P-4b2", "property": "doping limits", "method": {"name": "r²SCAN supercells of the charged native defects, at one k-point, corrected for their size, and set against HSE06's band edges, with the energies of some that come near setting a limit from a larger supercell of 200 atoms", "program": "VASP 6.6.1, with our DFT code for the band edges and the permittivity, and pydefect 0.10.1 for the correction", "known_error": "Where two crystals' limits differed by 0.75 eV or more, the one with the lower value had reached the higher measured carrier density in 26 of 26 p-type pairs, mostly against three oxides, and 36 of 47 n-type ones, and in wide gaps the limits can be too hopeful by 0.7 eV or more."}, "notes": ["A limit is the Fermi level at which the first of these native defects costs nothing, and says nothing of whether a dopant dissolves or is shallow.", "The remaining notes are on the crystal's structure and ground state.", "The gap in r²SCAN is typically 20 to 30% too narrow, by our tests."], "caution": "Some of these results are doubtful; see the notes after them.", "structure": {"cell": {"a": 11.372, "c": 4.651}, "sites": [["Ca", "4g", 0.1648, 0.6648, 0], ["Ge", "2d", 0, 0.5, 0.5], ["Ge", "4g", 0.3664, 0.8664, 0], ["Ge", "8i", 0.0666, 0.1875, 0.4904], ["O", "8i", 0.001, 0.3833, 0.2519], ["O", "8i", 0.0279, 0.2806, 0.7759], ["O", "8i", 0.0678, 0.8598, 0.3387], ["O", "8i", 0.1698, 0.2343, 0.2311]], "relaxed_in": "r²SCAN", "starting_structure": "a measured one from the Crystallography Open Database"}, "values": {"host_band_gap_eV": 5.05, "p_type_limit_above_valence_band_eV": 2.19, "n_type_limit_below_conduction_band_eV": 0.01, "growth_for_these_limits": "the best for each doping", "are_only_lower_bounds": true}, "ground_state": {"method": "r²SCAN", "program": "our DFT code", "energy_above_hull_meV_per_atom": 2, "magnetic_order": "none"}, "notes_on_the_results": {"notes": ["The limits are from vacancies of Ca, Ge and O; the vacancies of whole GeO₄ and Ge₄O₁₂ ions; interstitial Ca, Ge and O; the antisites O on Ca, O on Ge, Ca on O, Ge on O, Ge on Ca and Ca on Ge. Of the sites of O, only three were calculated. Net charges are in brackets, with any spin. With its electrons paired, each is taken at its usual charges, or, if it has none, at growing charges of both signs, up to one that is too great for it, and beyond 4 only as far as its ions' full charges lead. Unpaired electrons are tried where one of those states has a level for them. A listed state needn't be the defect's stable one anywhere in the gap, and at a high charge may include carriers that the host traps beside it. No molecular ion was calculated as an interstitial. The supercell has 100 atoms, and its images lie 9.3 Å apart. There, at one mean-value k-point, away from Γ, VASP relaxed 165 defect structures with PBEsol, and then, with r²SCAN, each defect's best at each charge that it held. A relaxation stops, often at its first step in the second functional, once it is predicted to gain under 4 meV more in the first or 8 meV in the second, and that gain is counted. One that runs out of steps may have up to 50 meV left. The size correction (after Kumagai and Oba) uses a static permittivity of 9.4 to 9.6 by axis.", "Aligned by the mean electrostatic potential, HSE06's valence-band top lies 0.85 eV below r²SCAN's, and its conduction-band bottom 0.35 eV above r²SCAN's, whose gap is 3.86 eV with the supercell's settings. The chemical potentials are bounded by the crystal's competing phases, calculated in our DFT code with r²SCAN at 0 K, and by O₂ at 1000 K and 1 bar, with free energies from CODATA and the NIST-JANAF tables. Any lower form of its own formula is ignored. These energies put the crystal 2 meV per atom above its competing phases of other formulas, which is within the functional's error, so it is taken as level with them, which narrows the chemical potentials' range or fixes them.", "With r²SCAN, VASP also relaxed the defects that come within 0.2 eV of setting a limit in a larger supercell, of 200 atoms whose images lie 14.7 Å apart, and corrected them likewise. That changed their energies by −0.05 eV for interstitial Ca (2+), +0.14 eV for the Ca vacancy (2−) and −0.10 eV for interstitial O (2−). The results include those changes, while the structures and the other defects' energies are the first cell's. The first cell alone gave a p-type limit of 2.17 eV and an n-type limit of 0.08 eV. In our tests, doubling the cell once more moved such defects' pinning levels by 0.03 eV on average, either way, and by 0.16 at most.", "p-type limit: 2.19 eV, counted from the valence-band top into the gap. With the Fermi level there, interstitial Ca (2+) costs nothing. This is with chemical potentials, counted from the elements at 0 K, of −6.27 eV for Ca, −3.25 eV for Ge and −1.10 eV for O, in equilibrium with O₂ gas at 1000 K and 1 bar, solid GeO₂ from the Materials Project and solid CaGe₂O₅ from the Materials Project.", "In that growth, with the Fermi level at the valence-band top, the formation energies, in the order in which the donors would pin it, are −4.38 eV for interstitial Ca (2+), −2.79 eV for the O vacancy (2+), −5.56 eV for Ca on O (4+), −5.18 eV for the GeO₄ vacancy (4+), −4.89 eV for interstitial Ge (4+), −3.13 eV for Ca on O (3+, spin 1/2), −5.30 eV for Ge on O (6+), −3.30 eV for Ge on O (4+), −6.31 eV for the Ge₄O₁₂ vacancy (8+), −1.54 eV for Ca on O (2+), −2.01 eV for interstitial Ge (3+, spin 1/2), −1.30 eV for interstitial Ge (2+), −1.24 eV for Ge on Ca (2+), −1.80 eV for the GeO₄ vacancy (3+, spin 1/2), −2.70 eV for Ge on O (5+, spin 1/2), −3.25 eV for the Ge₄O₁₂ vacancy (7+, spin 1/2), −0.11 eV for Ge on O (3+, spin 1/2), 1.36 eV for Ge on O (2+), 1.02 eV for Ge on Ca (+, spin 1/2), 1.10 eV for the O vacancy (+, spin 1/2), 3.84 eV for O on Ge (2+), 4.54 eV for O on Ge (+, spin 1/2) and 6.72 eV for O on Ca (+, spin 1/2). Where a defect costs more at a greater charge, by these energies it never takes that charge with the Fermi level in the gap. For a lower form of Ge on O (6+) there is only a rough estimate from PBEsol, by which it would pin the Fermi level later. Interstitial Ca (2+) has 4 O at 2.30 to 2.34 Å.", "n-type limit: 0.01 eV, counted from the conduction-band bottom into the gap. With the Fermi level there, the Ca vacancy (2−) costs nothing. This is with chemical potentials, counted from the elements at 0 K, of −4.64 eV for Ca, 0.00 eV for Ge and −2.73 eV for O, in equilibrium with elemental Ge, solid GeO₂ from the Materials Project and solid CaGe₂O₅ from the Materials Project.", "In that growth, with the Fermi level at the conduction-band bottom, the formation energies, in the order in which the acceptors would pin it, are −0.02 eV for the Ca vacancy (2−), 0.18 eV for interstitial O (2−), 0.89 eV for the Ge vacancy (4−), 0.59 eV for Ca on Ge (2−), 2.12 eV for O on Ca (4−), 1.30 eV for Ge on O (2−), 3.05 eV for the Ge vacancy (3−, spin 1/2), 3.39 eV for O on Ca (3−, spin 1/2), 4.57 eV for Ge on O (4−), 5.41 eV for O on Ge (4−), 4.51 eV for Ge on O (3−, spin 1/2), 1.57 eV for Ge on O (−, spin 1/2), 4.58 eV for O on Ca (2−), 2.58 eV for interstitial O (−, spin 1/2), 3.42 eV for the Ca vacancy (−, spin 1/2), 7.35 eV for O on Ge (2−), 3.89 eV for Ca on Ge (−, spin 1/2), 6.55 eV for O on Ca (−, spin 1/2) and 9.42 eV for O on Ge (−, spin 1/2). Where a defect costs more at a greater charge, by these energies it never takes that charge with the Fermi level in the gap. Around the Ca vacancy (2−), its 6 nearest O (at first 2.29 to 2.51 Å away) move by under 0.05 Å on average.", "HSE06 often falls short in a gap this wide. DD-RSH-CAM, a hybrid whose exact exchange follows the crystal's screening in r²SCAN, puts the band edges 7.1 eV apart, by our DFT code and without spin–orbit coupling. In oxides that is often 0.5 eV or more too wide. With its edges in place of HSE06's, the same defects would give a p-type limit of 3.65 eV and an n-type limit of 0.59 eV. In our tests on four oxides and nitrides, published n-type limits lay within about 0.2 eV of DD-RSH-CAM's, and three p-type ones between the two hybrids'.", "O on Ca (2+), O on Ge (4+) and O on Ge (3+) are left out, since each doesn't hold that charge here, and takes electrons from the valence band or from distant atoms. O on Ge (6−), O on Ge (5−), Ca on O (2−) and Ca on O (−) are left out, since each doesn't hold that charge here, and gives electrons to the conduction band or to distant atoms. O on Ge (3−) is left out, since it gave no energy, so a limit may in truth lie deeper in the gap. Whether a defect holds a charge was tested only in PBEsol or r²SCAN, so a state that is left out might be held with the Fermi level between r²SCAN's band edge and HSE06's. The n-type limit lies beyond r²SCAN's own band edge, so such a state could pin the Fermi level sooner. One of the runs for interstitial Ge (4+) gave no usable energy, so a cheaper form may have been missed. A hole or an electron in a wide orbital that is made of a band's own states is taken to move with that band's edge from r²SCAN to HSE06. The formation energies above include that change, which is 0.35 eV for the Ge₄O₁₂ vacancy (7+, spin 1/2) and 0.85 eV for O on Ca (+, spin 1/2)."]}, "run_times": {"this_property": ["Our DFT code, r²SCAN single point (50 atoms, 16 k-points): 20 s on 4 vCPUs (AMD EPYC).", "Our DFT code, HSE06 single point with band energies (50 atoms, 8 k-points, bands at 3 k-points): 2.9 min on 16 vCPUs (AMD EPYC).", "Our DFT code, r²SCAN single point with band energies (50 atoms, 32 k-points, bands at 4 k-points): 15 s on 16 vCPUs (AMD EPYC).", "Our DFT code, r²SCAN DFPT Γ-point phonons, permittivity and Born charges with their ground state (50 atoms, 16 k-points, further k-points of its own for the field's response): 3.5 min on 16 vCPUs (AMD EPYC).", "pydefect, finite-size charge corrections, 208 runs: 2 to 5 s each on 4 vCPUs, summing to 9.0 min.", "Our DFT code, r²SCAN DFPT permittivity and Born charges with their ground state (50 atoms, 16 k-points, further k-points of its own for the field's response): 66 s on 16 vCPUs (AMD EPYC).", "Our DFT code, RPA@r²SCAN dielectric matrix at one q-point with its ground state (50 atoms, 2 k-points, 2,510 empty bands, 100 eV screening cutoff): 2.2 min on 16 vCPUs (AMD EPYC).", "Our DFT code, DD-RSH-CAM single point (50 atoms, 8 k-points): 2.6 min on 16 vCPUs (AMD EPYC).", "Our DFT code, DD-RSH-CAM's screened stand-in single point with band energies (50 atoms, 8 k-points, bands at 3 k-points): 3.9 min on 16 vCPUs (AMD EPYC).", "Its runs, timed or not, include those on the perfect crystal, and any on an element, but not those behind its hull of competing phases."]}}